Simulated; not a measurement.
{"formula": "Y2Rh3Pt", "space_group": "R-3m", "property": "relaxed structure and formation energy", "method": {"name": "r²SCAN", "program": "dft", "known_error": "On alloys and other crystals with few anions or none in our tests, it missed measured formation enthalpies by 0.05 eV per atom and volumes by 1.5% on average. Its competing phases and elements may have used any of our builds. Put on one zero, their energies agreed within 0.13 meV per atom in nine of ten, but about one magnetic run in fifty ended in another state."}, "notes": ["A learned potential took the relaxation's first steps, and DFT finished it. No distortion of lower symmetry was looked for, except any that an order of spins or orbitals brings, so the crystal may be unstable against one.", "The values with spin–orbit coupling rest on a further run, with no atom moved. All the others leave it out.", "The hull is built from a list of measured and predicted phases of these elements, in the same method. Most of those were relaxed by a learned potential and then loosely by DFT, which in a few left the potential's cell as it was.", "In our tests the cohesive energies of 22 transition metals missed by 0.4 eV per atom on average, and a compound carries its elements' errors in proportion.", "The states at the Fermi level are averaged over about 0.1 eV.", "The formation energy is relative to hcp Y (ferromagnetic in r²SCAN, unlike the real metal; the moments lower that metal by about 40 meV per Y atom), fcc Rh and fcc Pt.", "Our list of phases has no other structure of this formula, so none was compared."], "structure": {"cell": {"a": 5.322, "c": 13.072}, "sites": [["Y", "6c", 0, 0, 0.3758], ["Rh", "9d", 0.5, 0, 0.5], ["Pt", "3a", 0, 0, 0]], "relaxed_in": "r²SCAN", "before_relaxation": {"source": "a calculated one from the Alexandria database", "space_group": "R-3m", "cell": {"a": 5.367, "c": 13.162}, "sites": [["Y", "6c", 0, 0, 0.3756], ["Rh", "9d", 0.5, 0, 0.5], ["Pt", "3a", 0, 0, 0]]}}, "values": {"formation_energy_eV_per_atom": -0.89, "energy_above_hull_meV_per_atom": 0, "cohesive_energy_eV_per_atom": 5.93, "band_gap_eV": 0.0, "states_at_fermi_level_per_eV_per_atom": 0.65, "unenhanced_sommerfeld_coefficient_mJ_per_K2_per_mol_of_atoms": 1.53, "density_g_per_cm3": 10.59, "volume_Å3_per_atom": 17.82, "magnetic_order": "none", "formation_energy_with_spin_orbit_eV_per_atom": -0.888, "band_gap_with_spin_orbit_eV": 0.0, "states_at_fermi_level_with_spin_orbit_per_eV_per_atom": 0.63, "dimensions_of_bonding": 3, "is_polar": false, "nearest_neighbours_Å": {"Rh–Rh": 2.66, "Rh–Pt": 2.67, "Y–Rh": 3.12}, "neighbours": {"Y": "9 Rh (6 at 3.12 and 3 at 3.14 Å), 3 Pt at 3.12 Å and 4 Y (1 at 3.25 and 3 at 3.27 Å)", "Rh": "4 Rh at 2.66 Å, 2 Pt at 2.67 Å and 6 Y (4 at 3.12 and 2 at 3.14 Å) [icosahedron]", "Pt": "6 Rh at 2.67 Å and 6 Y at 3.12 Å [icosahedron]"}, "lowest_mixture_of_other_formulas": [{"formula": "YRh2", "space_group": "Fd-3m", "share_of_atoms": 0.75, "formation_energy_eV_per_atom": -0.774, "structure_is_from": "the Materials Project"}, {"formula": "YPt2", "space_group": "Cmcm", "share_of_atoms": 0.25, "formation_energy_eV_per_atom": -1.216, "structure_is_from": "our own calculations"}], "energy_above_that_mixture_meV_per_atom": -5}, "notes_on_the_results": {"notes": ["The YPt₂ in the mixture lies 45 meV per atom below a measured form, which is in space group Fd-3m (COD 2310882).", "The relaxed crystal is itself among the listed phases, one from Alexandria.", "No lower state came from starting with parallel or opposed spins."]}, "run_times": {"relaxation_and_ground_state": ["The learned potential PET-MAD, first guess at the structure, which DFT may not use (6 atoms): 17 s on 4 vCPUs (AMD EPYC).", "r²SCAN single point, 10 runs: from 6 s (6 atoms, 7×7×7 k-mesh, light settings) to 22 s (12 atoms, 200 k-points, spin-polarised, light settings) on 4 vCPUs (AMD EPYC), summing to 1.8 min.", "r²SCAN single point, 3 runs (12 atoms, spin-polarised, light settings): from 15 s (200 k-points) to 20 s (216 k-points) on 16 vCPUs (AMD EPYC), summing to 53 s.", "r²SCAN relaxation (6 atoms, 7×7×7 k-mesh, 5 steps): 11 s on 4 vCPUs (AMD EPYC).", "r²SCAN single point with band energies (6 atoms, 432 k-points, bands at 209 k-points): 17 s on 4 vCPUs (AMD EPYC).", "r²SCAN single point with density of states (6 atoms, 6×6×6 k-mesh, 12×12×12 k-mesh for the density of states): 11 s on 4 vCPUs (AMD EPYC).", "r²SCAN+SOC single point with density of states (6 atoms, 6×6×6 k-mesh, 12×12×12 k-mesh for the density of states): 14 s on 16 vCPUs (AMD EPYC).", "Together these used 29 vCPU-minutes."]}}